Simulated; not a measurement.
{"material": "amorphous SiO₂/largely crystalline HfO₂ with an oxide layer of 75% Ga and 25% Nb", "family": "dipole layers between amorphous silica and largely crystalline hafnia", "design": {"dopant": "Nb", "codopant": "Ga", "share": 75}, "added_cations_1e14_per_cm2": {"Ga": 5.44, "Nb": 1.81}, "method": "Learned potentials made this structure. NEP89 quenched the two films, and PET-MAD relaxed them, and then, with every mass set to 25 u, melted the middle of the stack at 5000 K, held it at 3200 K for 4.5 ps, cooled it to 1400 K in 9 ps and then to 100 K, and relaxed it. r²SCAN at 500 eV (PAW, Γ point, dipole correction) then relaxed it for up to 12 steps, towards 0.12 eV/Å. Atoms tagged 0 stayed where the potentials put them, and those tagged 2 moved as one body. The undoped stacks' and crystalline oxides' values were calculated beforehand in the DFT code, with the same PAW files. A threshold shift is the vacuum step of a blank, which is the same stack with a layer of HfO₂, less this stack's.", "check_against_measurements": "This method missed its check: for six elements, differences between mean shifts were 0.32 V off, where 0.25 was allowed and predicting no change gives 0.44. That supports a large change's direction, and not its size. The other quantities are unchecked. No measured shift was compared for Ga. No measured shift was compared for Nb.", "limits": "There is no silicon channel, gate metal or fixed charge, and the layer was put at the interface by hand. The potentials have no explicit long-range electrostatics. PET-MAD's energies favour large dipoles more than r²SCAN's do, so it probably exaggerates differences between layers. The slab's free faces can set its gap. The melt's height is fixed by an assumed volume for each oxide, which the added thickness mostly repeats.", "note": "This is one small glass. Its step scatters from glass to glass by 0.6 to 1.2 V, depending on the layer, so only the mean of many is a prediction. A state's shares are as the DFT code divides it among the atoms, and another division would give other shares.", "zero_of_the_shifts": "The blank only adds HfO₂ to HfO₂, which should shift nothing, yet its vacuum step lies 0.26 ± 0.05 V from that of the stack with no layer, for an unknown cause. So the zero of these shifts is unsure by about that much, and those from the blank were mostly more negative than the measured ones.", "threshold_shift_of_all_cells_V": {"mean": 0.107, "standard_error": 0.062, "cells": 126, "mean_from_the_stack_with_no_layer": 0.369}, "r2SCAN": {"vacuum_step_hafnia_less_silica_eV": 0.854, "slab_gap_eV": 2.838, "highest_filled_state_shares": {"Si": 0.0, "O": 0.94, "Hf": 0.06, "Ga": 0.0, "Nb": 0.0}, "lowest_empty_state_shares": {"Si": 0.1, "O": 0.52, "Hf": 0.01, "Ga": 0.35, "Nb": 0.03}, "threshold_shift_V": -1.251, "largest_force_left_eV_per_angstrom": 0.1, "dopants": {"Ga": {"effective_coordination_number": 3.78, "oxygen_bond_angstrom": 1.85, "share_of_its_oxygens_on_Si": 0.62, "share_of_its_oxygens_on_Hf": 0.38}, "Nb": {"effective_coordination_number": 5.15, "oxygen_bond_angstrom": 1.953, "share_of_its_oxygens_on_Si": 0.18, "share_of_its_oxygens_on_Hf": 0.73}}, "Si_O_Si_bridges": 38, "oxygens_on_one_Si": 20, "O_O_bonds": 0}, "structure_from_the_learned_potentials": {"cell_angstrom": [10.5, 10.5, 30.0], "elements": "Si O O Si Si Si Si O O Si Si O Si O O O O O O Si O O Si O O O O Si O Si O Si O O O O O O Si O O O Si O Si O Si Si O Si O Si Si O O Si O O O O O O O Si O Si O O O O O O O O O O Hf O O O O O O Hf Hf O Hf Hf Hf Hf O Hf O O Hf Hf Hf O O O O O O Hf Hf O O O O O O O Hf O O Hf O O O O O Hf O Hf O O O O O O O Hf O Hf O Hf Hf O O O Hf O Hf Hf Ga O O O O O Nb O Ga O O Ga O O Nb Ga O Ga O O Ga O", "tags": "1110011111001010100011011001101010001010101110000111001010011011011101011112112112111111121112112111212211211121221112212111221212211211211122111111111111111111111111", "positions_angstrom": [[1.847, 3.542, 15.196], [2.84, 5.558, 9.986], [2.753, 9.623, 11.983], [3.596, 3.694, 6.732], [5.059, 10.08, 8.552], [8.521, 3.676, 12.62], [3.934, 6.803, 15.401], [8.287, 0.716, 11.687], [8.403, 2.561, 13.794], [1.414, 9.581, 12.909], [6.963, 6.134, 8.32], [6.933, 4.547, 8.61], [9.321, 10.076, 11.152], [4.485, 0.013, 5.342], [7.725, 4.936, 13.36], [4.47, 0.942, 7.856], [1.372, 0.322, 13.958], [0.477, 1.61, 7.999], [4.698, 9.013, 7.404], [1.615, 8.083, 7.191], [9.321, 2.355, 19.875], [0.088, 6.067, 9.401], [4.222, 6.594, 6.685], [1.41, 4.769, 14.207], [8.056, 3.602, 11.03], [10.227, 4.294, 7.341], [6.672, 10.283, 8.719], [3.332, 8.656, 10.803], [5.339, 4.61, 11.736], [5.058, 1.201, 6.339], [1.1, 6.058, 11.838], [3.952, 9.093, 5.941], [9.949, 0.085, 9.778], [4.401, 7.62, 5.404], [2.312, 8.982, 5.982], [0.42, 6.954, 7.119], [4.213, 6.397, 13.9], [8.428, 6.353, 7.617], [2.98, 4.021, 9.54], [5.656, 6.439, 7.428], [0.052, 9.814, 12.104], [4.059, 3.789, 8.28], [4.966, 3.114, 11.384], [3.487, 3.043, 10.746], [7.315, 3.269, 9.61], [4.502, 2.638, 5.888], [7.608, 0.792, 7.82], [0.862, 3.185, 7.816], [8.03, 2.126, 8.691], [7.06, 8.129, 10.97], [1.354, 8.216, 13.714], [1.449, 6.389, 10.287], [9.959, 5.845, 7.858], [2.048, 3.235, 6.716], [8.602, 8.62, 10.948], [10.395, 0.1, 8.253], [6.853, 7.132, 9.665], [1.39, 3.783, 9.243], [3.802, 5.15, 6.084], [4.088, 9.701, 9.781], [4.367, 7.51, 11.219], [8.996, 0.065, 7.391], [4.714, 5.856, 16.529], [6.952, 4.849, 14.847], [0.916, 9.347, 7.992], [0.401, 5.302, 13.054], [5.998, 2.421, 10.251], [6.158, 9.459, 11.299], [6.688, 1.162, 6.504], [1.971, 7.932, 10.185], [2.917, 7.122, 7.6], [6.904, 7.196, 12.356], [1.398, 3.714, 19.945], [9.91, 6.299, 13.914], [8.369, 7.77, 17.373], [6.87, 0.237, 24.658], [6.378, 7.44, 17.088], [3.809, 2.387, 17.879], [8.8, 6.013, 23.018], [6.79, 3.742, 20.306], [10.079, 4.058, 12.469], [10.064, 3.973, 22.277], [2.655, 9.292, 18.238], [2.853, 0.896, 19.02], [7.825, 4.023, 18.733], [9.148, 9.782, 18.99], [9.615, 1.074, 18.414], [5.523, 6.475, 20.073], [0.287, 2.391, 21.277], [5.398, 5.813, 23.528], [0.786, 6.41, 19.814], [5.803, 2.318, 21.465], [4.722, 8.215, 15.81], [3.711, 9.405, 23.486], [2.44, 7.656, 19.375], [10.479, 5.899, 21.67], [7.737, 7.591, 22.312], [9.9, 3.447, 17.47], [6.722, 5.974, 18.551], [3.895, 10.165, 20.61], [6.783, 4.815, 24.502], [0.175, 6.641, 17.277], [0.503, 7.514, 22.782], [5.63, 9.856, 23.468], [0.666, 4.894, 18.32], [6.701, 9.512, 16.868], [7.544, 2.68, 22.568], [6.38, 6.041, 21.798], [3.884, 2.22, 20.535], [1.452, 0.842, 20.476], [2.122, 2.476, 22.403], [3.638, 7.449, 21.009], [2.875, 0.548, 22.23], [6.196, 7.884, 23.638], [6.93, 6.483, 15.146], [9.71, 7.654, 18.9], [4.245, 4.898, 19.811], [6.516, 0.269, 21.851], [4.756, 4.1, 22.505], [9.258, 5.361, 19.25], [3.644, 6.545, 24.03], [3.055, 3.988, 21.397], [0.789, 8.757, 19.913], [5.726, 9.883, 19.908], [8.679, 9.271, 22.929], [10.023, 0.805, 22.373], [5.88, 3.651, 17.734], [9.035, 2.4, 24.607], [6.613, 8.268, 20.692], [1.971, 5.639, 21.995], [4.591, 1.291, 23.054], [9.038, 2.608, 15.78], [3.031, 0.208, 16.022], [8.313, 0.929, 23.488], [4.742, 0.12, 18.142], [10.362, 9.322, 21.687], [8.437, 4.056, 23.703], [7.829, 2.037, 17.576], [9.221, 7.571, 20.889], [6.309, 1.281, 19.546], [2.594, 7.672, 22.786], [1.589, 9.603, 22.534], [3.908, 4.473, 17.822], [0.539, 7.477, 15.366], [6.505, 0.695, 11.599], [0.599, 9.263, 16.255], [5.056, 8.012, 18.658], [0.588, 2.464, 15.298], [2.598, 5.971, 18.297], [9.371, 0.598, 16.245], [1.241, 0.451, 15.834], [5.598, 4.085, 14.603], [3.972, 9.412, 16.95], [5.297, 1.936, 12.561], [2.091, 4.124, 16.705], [8.421, 9.413, 16.273], [5.687, 1.465, 15.727], [2.405, 6.978, 15.774], [5.794, 1.762, 17.584], [4.86, 2.458, 14.447], [3.1, 2.755, 14.599], [5.081, 6.321, 12.353], [7.906, 4.258, 15.995], [8.958, 8.505, 14.74], [8.157, 7.122, 13.82], [1.097, 1.113, 17.814]]}, "structure_after_r2SCAN": {"cell_angstrom": [10.5, 10.5, 30.0], "elements": "Si O O Si Si Si Si O O Si Si O Si O O O O O O Si O O Si O O O O Si O Si O Si O O O O O O Si O O O Si O Si O Si Si O Si O Si Si O O Si O O O O O O O Si O Si O O O O O O O O O O Hf O O O O O O Hf Hf O Hf Hf Hf Hf O Hf O O Hf Hf Hf O O O O O O Hf Hf O O O O O O O Hf O O Hf O O O O O Hf O Hf O O O O O O O Hf O Hf O Hf Hf O O O Hf O Hf Hf Ga O O O O O Nb O Ga O O Ga O O Nb Ga O Ga O O Ga O", "tags": "1110011111001010100011011001101010001010101110000111001010011011011101011112112112111111121112112111212211211121221112212111221212211211211122111111111111111111111111", "positions_angstrom": [[1.997, 3.436, 15.063], [2.875, 5.557, 9.925], [2.778, 9.626, 11.927], [3.596, 3.694, 6.732], [5.059, 10.08, 8.552], [8.637, 3.626, 12.519], [4.102, 6.72, 15.301], [8.33, 0.643, 11.699], [8.526, 2.516, 13.685], [1.436, 9.499, 12.836], [6.963, 6.134, 8.32], [6.933, 4.547, 8.61], [9.344, 10.012, 11.114], [4.485, 0.013, 5.342], [7.849, 4.895, 13.238], [4.47, 0.942, 7.856], [1.292, 0.272, 13.828], [0.477, 1.61, 7.999], [4.698, 9.013, 7.404], [1.615, 8.083, 7.191], [9.581, 2.167, 19.71], [0.102, 6.067, 9.39], [4.222, 6.594, 6.685], [1.524, 4.689, 14.116], [8.116, 3.561, 10.957], [10.227, 4.294, 7.341], [6.672, 10.283, 8.719], [3.356, 8.637, 10.778], [5.421, 4.584, 11.616], [5.058, 1.201, 6.339], [1.19, 6.031, 11.788], [3.952, 9.093, 5.941], [9.968, 0.117, 9.778], [4.401, 7.62, 5.404], [2.312, 8.982, 5.982], [0.42, 6.954, 7.119], [4.293, 6.247, 13.805], [8.428, 6.353, 7.617], [2.987, 4.007, 9.539], [5.656, 6.439, 7.428], [0.069, 9.581, 12.005], [4.059, 3.789, 8.28], [4.997, 3.088, 11.338], [3.494, 3.038, 10.751], [7.306, 3.263, 9.585], [4.502, 2.638, 5.888], [7.608, 0.792, 7.82], [0.862, 3.185, 7.816], [8.03, 2.126, 8.691], [7.053, 8.122, 10.925], [1.496, 8.136, 13.64], [1.488, 6.383, 10.244], [9.959, 5.845, 7.858], [2.048, 3.235, 6.716], [8.583, 8.607, 10.801], [10.395, 0.1, 8.253], [6.819, 7.125, 9.633], [1.39, 3.783, 9.243], [3.802, 5.15, 6.084], [4.102, 9.694, 9.769], [4.392, 7.493, 11.185], [8.996, 0.065, 7.391], [4.893, 5.77, 16.4], [7.101, 4.766, 14.738], [0.916, 9.347, 7.992], [0.508, 5.225, 12.976], [6.005, 2.403, 10.192], [6.163, 9.445, 11.288], [6.688, 1.162, 6.504], [2.0, 7.925, 10.132], [2.917, 7.122, 7.6], [6.951, 7.161, 12.282], [1.659, 3.53, 19.741], [10.02, 6.204, 13.849], [8.606, 7.657, 17.155], [7.118, 0.045, 24.457], [6.582, 7.352, 16.938], [3.996, 2.247, 17.67], [9.048, 5.822, 22.817], [7.039, 3.555, 20.076], [10.191, 4.008, 12.332], [10.312, 3.781, 22.075], [2.841, 9.186, 18.022], [3.054, 0.757, 18.841], [8.026, 3.96, 18.507], [9.319, 9.625, 18.883], [9.747, 0.901, 18.265], [5.724, 6.328, 19.904], [0.538, 2.196, 21.109], [5.646, 5.622, 23.326], [1.033, 6.272, 19.643], [6.053, 2.134, 21.279], [4.938, 8.124, 15.638], [3.959, 9.213, 23.285], [2.664, 7.534, 19.164], [10.717, 5.713, 21.481], [7.985, 7.4, 22.11], [10.055, 3.376, 17.319], [6.953, 5.864, 18.37], [4.12, 9.972, 20.392], [7.03, 4.623, 24.3], [0.383, 6.468, 17.134], [0.75, 7.323, 22.58], [5.878, 9.664, 23.266], [0.892, 4.731, 18.192], [6.914, 9.417, 16.778], [7.792, 2.488, 22.367], [6.61, 5.856, 21.585], [4.127, 2.029, 20.33], [1.704, 0.652, 20.304], [2.37, 2.285, 22.201], [3.861, 7.268, 20.792], [3.122, 0.357, 22.029], [6.444, 7.692, 23.437], [7.063, 6.4, 15.022], [9.921, 7.491, 18.728], [4.493, 4.709, 19.631], [6.764, 0.077, 21.649], [5.004, 3.909, 22.303], [9.491, 5.232, 19.133], [3.892, 6.353, 23.828], [3.302, 3.81, 21.21], [0.995, 8.609, 19.684], [5.946, 9.691, 19.684], [8.927, 9.079, 22.728], [10.271, 0.613, 22.172], [6.059, 3.533, 17.532], [9.283, 2.209, 24.406], [6.822, 8.093, 20.51], [2.219, 5.448, 21.794], [4.839, 1.099, 22.853], [9.204, 2.527, 15.664], [3.141, 0.063, 15.745], [8.56, 0.738, 23.287], [4.91, -0.005, 17.932], [10.605, 9.132, 21.5], [8.684, 3.864, 23.502], [8.014, 1.937, 17.401], [9.454, 7.398, 20.7], [6.554, 1.083, 19.32], [2.842, 7.48, 22.584], [1.837, 9.412, 22.333], [4.116, 4.329, 17.665], [0.699, 7.351, 15.282], [6.554, 0.661, 11.613], [0.661, 9.131, 16.165], [5.251, 7.885, 18.487], [0.744, 2.369, 15.18], [2.832, 5.834, 18.144], [9.534, 0.5, 16.078], [1.331, 0.324, 15.719], [5.764, 3.974, 14.5], [4.125, 9.34, 16.708], [5.365, 1.896, 12.487], [2.276, 4.009, 16.559], [8.613, 9.308, 16.098], [5.879, 1.299, 15.572], [2.587, 6.965, 15.703], [5.983, 1.63, 17.442], [4.998, 2.355, 14.4], [3.242, 2.684, 14.411], [5.155, 6.277, 12.267], [8.089, 4.206, 15.869], [9.06, 8.465, 14.521], [8.272, 7.04, 13.698], [1.251, 0.989, 17.651]]}, "run_times": ["melt and quench of 2 cells with the learned potential PET-MAD, 64 runs (166 atoms): 2,062 to 4,913 s each on 4 vCPUs (AMD EPYC, Intel Xeon).", "r²SCAN relaxation, 128 runs (166 atoms): 105 to 1,262 s each on 16 vCPUs (AMD EPYC, Intel Xeon).", "HSE06 single point, 4 runs (166 atoms): 441 to 734 s each on 16 vCPUs (AMD EPYC)."]}